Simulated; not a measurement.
{"formula": "In2TeSe2", "space_group": "I4_1md", "property": "point defect", "of": {"defect": "Se vacancy"}, "method": {"name": "HSE06 supercell at one k-point, with the atoms held where r²SCAN+rVV10 left them after a search in PBEsol, and corrected for its size", "program": "VASP 6.6.1, with our DFT code for the band gap and the permittivities, and pydefect 0.10.1 for the correction", "known_error": "Seven anion vacancies' levels were 0.5 eV from measured ones on average."}, "notes": ["Charges from +2 to −4 were calculated, in a supercell of 50 atoms whose images lie 11.4 Å apart. There, at one mean-value k-point, away from Γ, VASP relaxed 21 defect structures with PBEsol, and then, with r²SCAN+rVV10, the best at each charge that the defect held. A relaxation stops, often at its first step in the second functional, once it is predicted to gain under 4 meV more in the first or 8 meV in the second, and that gain is counted. One that runs out of steps may have up to 50 meV left. The size correction (after Kumagai and Oba) uses a static permittivity of 7.5 to 9.4 by axis.", "Only the nearest neighbours are listed, so longer bonds may be left out.", "The remaining notes are on the crystal's structure and ground state.", "The gap in r²SCAN+rVV10 is typically 20 to 30% too narrow, by our tests.", "With spin–orbit coupling a gap in r²SCAN+rVV10 is usually too narrow, so it needn't be nearer the real one than the gap without."], "caution": "Some of these results are doubtful; see the notes after them.", "values": {"host_band_gap_eV": 2.2, "stable_charges": [2, 0, -1, -2], "transition_levels": [{"charges": "+2/0", "above_valence_band_eV": 0.54, "below_conduction_band_eV": 1.67}, {"charges": "0/-1", "above_valence_band_eV": 1.98, "below_conduction_band_eV": 0.22}, {"charges": "-1/-2", "above_valence_band_eV": 2.03, "below_conduction_band_eV": 0.18}]}, "structure": {"cell": {"a": 7.698, "c": 11.441}, "sites": [["In", "8b", 0, 0.2301, 0], ["Te", "4a", 0, 0, 0.5944], ["Se", "8b", 0, 0.2458, 0.2265]], "relaxed_in": "r²SCAN+rVV10", "starting_structure": "a calculated one, made by putting other elements into a structure from the Materials Project or the Crystallography Open Database and relaxing it with the learned potential PET-OMat"}, "ground_state": {"method": "r²SCAN+rVV10", "program": "our DFT code", "energy_above_hull_meV_per_atom": 9, "magnetic_order": "none"}, "notes_on_the_results": {"notes": ["VASP then ran HSE06 on five of the defect's structures and on the perfect cell, with the atoms held. Those are the states that were stable in r²SCAN or might become so, and the hybrid hasn't tested any other charge. The valence-band top is the perfect cell's highest level, moved by r²SCAN's step from its k-point to the true top, and the gap of 2.2 eV is HSE06's by our DFT code. These values leave out spin–orbit coupling, which narrows the ground state's gap by 0.16 eV.", "As the Fermi level rises through the gap, the defect's charge goes from +2 to 0, then −1, then −2. (+2/0) lies 0.54 eV above the valence-band top and 1.67 eV below the conduction-band bottom. It takes more than one electron at once (negative U), and there the charge +1 lies 0.90 eV higher. (0/−1) lies 1.98 eV above the valence-band top and 0.22 eV below the conduction-band bottom. (−1/−2) lies 2.03 eV above the valence-band top and 0.18 eV below the conduction-band bottom.", "Counting from the valence-band top, the study from r²SCAN+rVV10's energies, in the same gap, has (+2/0) at 0.37 eV; (0/−1) at 1.84 eV; (−1/−2) at 1.95 eV.", "At a charge of +2, one In atom nearby moves 1.3 Å away from the site, and then has 2 Se at 2.60 Å and 2 Te at 2.72 to 3.09 Å, while one other In atom moves 1.2 Å away from the site. At a charge of 0, one In atom nearby moves 1.4 Å away from the site, and then has 2 Se at 2.58 to 2.62 Å and 2 Te at 2.74 to 3.15 Å. At a charge of −1, with one unpaired electron and 52% of the atoms' spin on two In, one In atom nearby moves 1.4 Å away from the site, and then has 2 Se at 2.64 to 2.72 Å and 2 Te at 2.80 to 3.01 Å. At a charge of −2, one In atom nearby moves 1.4 Å away from the site, and then has 2 Se at 2.65 to 2.78 Å and 2 Te at 2.81 Å, while one other In atom moves 0.7 Å towards the site.", "That near the conduction-band bottom, and at so high a charge, (−1/−2) may not lie in the gap at all, given the error of the correction for the cell's size.", "The charge −1 is stable by only 0.02 eV, which is within this method's error, so it may not be stable at all."]}, "run_times": {"this_property": ["Our DFT code, r²SCAN single point, 2 runs (10 atoms): 5 s (3×3×3 k-mesh) and 22 s (5×5×5 k-mesh) on 4 vCPUs.", "Our DFT code, r²SCAN single point with band energies (10 atoms, 3×3×3 k-mesh, bands at 42 k-points): 10 s on 16 vCPUs (Intel Xeon).", "Our DFT code, r²SCAN single point with band energies, 2 runs (10 atoms): 6 s (3×3×3 k-mesh, bands at 3 k-points) and 13 s (75 k-points, bands at 4 k-points) on 4 vCPUs.", "Our DFT code, HSE06 single point with band energies (10 atoms, 3×3×3 k-mesh, bands at 1 k-point): 40 s on 16 vCPUs (Intel Xeon).", "Our DFT code, r²SCAN DFPT Γ-point phonons, permittivity and Born charges with their ground state (10 atoms, 75 k-points, further k-points of its own for the field's response): 46 s on 16 vCPUs (AMD EPYC).", "pydefect, finite-size charge corrections, 28 runs: 2 to 4 s each on 4 vCPUs, summing to 64 s.", "Its runs, timed or not, include those on the perfect crystal, and the semilocal search for the defect's structures."]}}